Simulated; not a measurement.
{"formula": "Ca2Pt3As", "space_group": "R-3m", "property": "Bader charges", "method": {"name": "r²SCAN, with Bader's analysis of the density", "program": "our DFT code", "known_error": "In our tests on over 100 crystals, our DFT code's and VASP's mean charges of an element differed by 0.01 e in the median, and by about 0.3 e at most, in perchlorates, where our DFT code's match a calculation with all the electrons."}, "notes": ["A Bader charge is not an oxidation state: in a salt it's usually smaller, and in an alloy it also counts how the atoms share the space.", "Our own script averages the atoms' charges, and gives any maximum of the density on a bond between two like atoms of a non-metal or metalloid to those atoms.", "Electrons between the atoms, as in an electride, count as an atom's unless the density has a maximum there.", "The values leave out spin–orbit coupling."], "values": {"mean_charges_e": {"Ca": 1.39, "Pt": -0.87, "As": -0.18}, "mean_basin_volumes_Å3": {"Ca": 12.8, "Pt": 22.5, "As": 18.4}}, "structure": {"cell": {"a": 5.547, "c": 12.56}, "sites": [["Ca", "6c", 0, 0, 0.3753], ["Pt", "9d", 0.5, 0, 0.5], ["As", "3a", 0, 0, 0]], "relaxed_in": "r²SCAN", "starting_structure": "a calculated one from the Alexandria database"}, "ground_state": {"method": "r²SCAN", "program": "our DFT code", "energy_above_hull_meV_per_atom": 116, "magnetic_order": "none"}, "run_times": {"this_property": ["Our DFT code, r²SCAN single point with Bader charges (6 atoms, 1,024 k-points): 11 s on 4 vCPUs (AMD EPYC)."]}}